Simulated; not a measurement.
{"formula": "Cr3Am(BO3)4", "space_group": "C2", "property": "refractive index and optical absorption", "method": {"name": "r²SCAN+U by independent particles, moved to HSE06's gap, without excitons, local fields, phonons or spin–orbit coupling", "program": "dft", "known_error": "We have no test on magnets, and in our tests on 54 other crystals with direct gaps over 1.2 eV, it missed the refractive index measured below the gap by 3% on average."}, "notes": ["Spin–orbit coupling, which is left out, splits a partly filled f shell, and may change the gap and this spectrum markedly.", "The onsets share the error of HSE06's gap. We have no test on such magnets, and in our tests on four magnetic dioxides of actinides HSE06 missed the measured gap by 0.3 eV on average.", "Coordinates of k are in the reciprocal axes of the conventional cell.", "The remaining notes are on the crystal's structure and ground state.", "Nearly all the compounds of Am from which the hull is built are copies of like elements' compounds, so a missing competing phase is likelier than usual.", "A partly filled 5f shell has several states in r²SCAN, and a calculation can end in one that is up to 0.1 eV per atom above the lowest, with another gap and another ranking of the magnetic orders. An order of the 5f electrons can distort a crystal far more here than it really does: in our tests it strained a cubic one by 3.5%. In our tests against measurement, r²SCAN bound trivalent americium too weakly, by about 0.8 eV for each Am atom, and tetravalent by 0.4. So it can make americium divalent where it really isn't.", "The ground state's moments on americium are the spins alone, without the orbital moments that spin–orbit coupling brings. In trivalent americium, the usual kind, the orbital moment cancels the spin, so americium may really have no moment.", "r²SCAN puts the filled 5f levels of americium too high and the empty ones too low, so the real gap may be much wider than r²SCAN's, as it was by 1.5 to 2 eV in our tests of three dioxides.", "The ground state's two gaps alone don't show whether spin–orbit coupling has inverted the bands.", "With spin–orbit coupling a gap in r²SCAN+U is usually too narrow, unless the bands are inverted, so it needn't be nearer the real one than the gap without.", "r²SCAN+U can choose the wrong magnetic order, or give one to a crystal that really has none."], "caution": "Some of these results are doubtful; see the notes after them.", "values": {"refractive_index_at_long_wavelengths": 1.88, "electronic_permittivity": 3.52, "refractive_index_at_589_nm": 1.91, "refractive_index_at_589_nm_by_polarisation": {"at 43° from a": 1.85, "at 21° from c": 1.93, "along b": 1.94}, "birefringence_at_long_wavelengths": 0.081, "birefringence_at_589_nm": 0.088, "abbe_number": 38, "onset_of_direct_absorption_at_1_per_μm_eV": 3.34, "onset_above_band_gap_eV": 0.0, "onset_of_direct_absorption_at_10_per_μm_eV": 5.97, "direct_absorption_at_589_nm_per_μm": 0, "efficiency_of_an_ideal_solar_cell_0.5_μm_thick_by_direct_absorption_percent": 1.5}, "structure": {"cell": {"a": 7.35, "b": 9.599, "c": 6.051, "beta": 112.33}, "sites": [["Cr", "2a", 0, 0, 0], ["Cr", "4c", 0.2242, 0.3312, 0.562], ["Am", "2a", 0, 0.5418, 0], ["B", "2b", 0, 0.055, 0.5], ["B", "2b", 0, 0.6115, 0.5], ["B", "4c", 0.2233, 0.274, 0.0614], ["O", "2b", 0, 0.1988, 0.5], ["O", "2b", 0, 0.4667, 0.5], ["O", "4c", 0.0715, 0.9824, 0.353], ["O", "4c", 0.0887, 0.6768, 0.3665], ["O", "4c", 0.1732, 0.346, 0.2242], ["O", "4c", 0.2073, 0.1339, 0.0274], ["O", "4c", 0.2123, 0.8534, 0.086]], "relaxed_in": "r²SCAN+U (U = 1 eV on Cr)", "starting_structure": "a guess, made by putting other elements into another crystal's structure, with its cell estimated from like compounds, by learned potentials and a fit to DFT's volumes"}, "ground_state": {"method": "r²SCAN+U", "program": "dft", "energy_above_hull_meV_per_atom": 14, "magnetic_order": "ferromagnetic", "kind_of_order_is_decided_in_this_method": false}, "notes_on_the_results": {"notes": ["Every transition is moved up by 2.67 eV, which makes the least direct gap 3.34 eV, as in HSE06. That is also its band gap.", "The transition across r²SCAN+U's least direct gap, at the zone-boundary point k = (0, 1, 0), is weak: its Kane energy 2|p|²/m is 0.02 eV, as a mean over polarisations. No transition at that point up to 3.0 eV higher has a mean Kane energy of 1 eV.", "The polarisations' onsets lie close together: their spread, from where one reaches 1 per μm to where all do, is 0.06 eV.", "Up to 10 eV, the mean ε₂, smoothed by 0.1 eV, has peaks of 0.49 at 3.5 eV, 0.25 at 4.6 eV, 1.3 at 6.9 eV and 4.7 at 9.0 eV.", "The shift exceeds the gap that it corrects, so the strength of the absorption near the edge is uncertain. Where that absorption is strong, the index is uncertain too, even at long wavelengths. In a magnet one shift for all transitions is crude, and those within an ion's own shell, which colour many such crystals, are missing. With Am, spin–orbit coupling could lower the edge by anything from almost nothing to about 1.2 eV, and no value from this spectrum is corrected for that. If p, d or f levels of Am form a band edge, spin–orbit coupling mixes them, which can brighten a weak or forbidden transition, though not one that parity forbids. r²SCAN+U misplaces the f levels of Am, so the transitions from or to them are unreliable.", "The remaining notes are on the crystal's structure and ground state.", "The crystal's relaxation began in space group R32 with 20 atoms in the primitive cell, and didn't keep that symmetry.", "The magnetic order is undecided, since the lowest states are too close to rank with confidence."]}, "run_times": {"this_property": ["HSE06 single point with band energies, 2 runs (20 atoms, 45 k-points, bands at 7 k-points, spin-polarised): 3.0 to 3.6 min each on 16 vCPUs (AMD EPYC).", "PBEsol+U single point, 2 runs (20 atoms, 18 k-points, spin-polarised): 26 to 42 s each on 4 vCPUs (Intel Xeon).", "PBEsol+U search for the lowest filling of the orbitals (20 atoms, 18 k-points, spin-polarised, light settings): 1.8 min on 4 vCPUs (Intel Xeon).", "r²SCAN+U single point with independent-particle optics, 2 runs (20 atoms, 6×6×6 k-mesh, spin-polarised): 92 s (1 k-point for the optics, 52 empty bands) and 5.2 min (76 empty bands, k·p interpolation between the k-points) on 16 vCPUs.", "Together these used 3.8 vCPU-hours."]}}